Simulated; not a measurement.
{"material": "amorphous SiO₂/largely crystalline HfO₂ with an oxide layer of 75% Ge and 25% Be", "family": "dipole layers between amorphous silica and largely crystalline hafnia", "design": {"dopant": "Ge", "codopant": "Be", "share": 25}, "added_cations_1e14_per_cm2": {"Be": 1.81, "Ge": 5.44}, "method": "Learned potentials made this structure. NEP89 quenched the two films, and PET-MAD relaxed them, and then, with every mass set to 25 u, melted the middle of the stack at 5000 K, held it at 3200 K for 4.5 ps, cooled it to 1400 K in 9 ps and then to 100 K, and relaxed it. r²SCAN at 500 eV (PAW, Γ point, dipole correction) then relaxed it for up to 12 steps, towards 0.12 eV/Å. Atoms tagged 0 stayed where the potentials put them, and those tagged 2 moved as one body. The undoped stacks' and crystalline oxides' values were calculated beforehand in the DFT code, with the same PAW files. A threshold shift is the vacuum step of a blank, which is the same stack with a layer of HfO₂, less this stack's.", "check_against_measurements": "This method missed its check: for six elements, differences between mean shifts were 0.32 V off, where 0.25 was allowed and predicting no change gives 0.44. That supports a large change's direction, and not its size. The other quantities are unchecked. No measured shift was compared for Be. No measured shift was compared for Ge.", "limits": "There is no silicon channel, gate metal or fixed charge, and the layer was put at the interface by hand. The potentials have no explicit long-range electrostatics. PET-MAD's energies favour large dipoles more than r²SCAN's do, so it probably exaggerates differences between layers. The slab's free faces can set its gap. The melt's height is fixed by an assumed volume for each oxide, which the added thickness mostly repeats.", "note": "This is one small glass. Its step scatters from glass to glass by 0.6 to 1.2 V, depending on the layer, so only the mean of many is a prediction. A state's shares are as the DFT code divides it among the atoms, and another division would give other shares.", "zero_of_the_shifts": "The blank only adds HfO₂ to HfO₂, which should shift nothing, yet its vacuum step lies 0.26 ± 0.05 V from that of the stack with no layer, for an unknown cause. So the zero of these shifts is unsure by about that much, and those from the blank were mostly more negative than the measured ones. This layer's mean shift is negative from the blank and positive from the stack with no layer, so the calculation doesn't show which way it moves a threshold.", "threshold_shift_of_all_cells_V": {"mean": -0.013, "standard_error": 0.083, "cells": 125, "mean_from_the_stack_with_no_layer": 0.26}, "r2SCAN": {"vacuum_step_hafnia_less_silica_eV": -0.838, "slab_gap_eV": 2.875, "highest_filled_state_shares": {"Si": 0.0, "O": 0.95, "Hf": 0.05, "Be": 0.0, "Ge": 0.0}, "lowest_empty_state_shares": {"Si": 0.05, "O": 0.53, "Hf": 0.07, "Be": 0.0, "Ge": 0.35}, "threshold_shift_V": -1.184, "largest_force_left_eV_per_angstrom": 0.686, "dopants": {"Be": {"effective_coordination_number": 2.78, "oxygen_bond_angstrom": 1.529, "share_of_its_oxygens_on_Si": 0.33, "share_of_its_oxygens_on_Hf": 0.17}, "Ge": {"effective_coordination_number": 3.86, "oxygen_bond_angstrom": 1.756, "share_of_its_oxygens_on_Si": 0.52, "share_of_its_oxygens_on_Hf": 0.43}}, "Si_O_Si_bridges": 39, "oxygens_on_one_Si": 19, "O_O_bonds": 0}, "structure_from_the_learned_potentials": {"cell_angstrom": [10.5, 10.5, 29.0], "elements": "Si O Si O Si O Si Si O O O Si O Si O O O Si O O O O Si O Si O O O O Si O O O O O O Si Si Si Si Si O O O O O Si O O O O O O O O O Si O O O Si Si O O O Si O Si O O Si Si O O Hf Hf O O Hf O Hf O O O O Hf Hf O Hf O Hf O O Hf O O O O O Hf O Hf O O O O Hf O O O O Hf O O Hf O O Hf Hf O O Hf O Hf Hf O Hf O O O Hf O O O Hf O O O O O O Hf Hf O O O Be O O Be Ge O O Ge O O Ge Ge O O O Ge Ge O O O", "tags": "0101000011111101111111011001100100101110100001111000001000010100110100101212211221211221122211122111212111112212111122111222121212212212221212221111111111111111111111", "positions_angstrom": [[3.743, 9.258, 7.399], [6.372, 4.653, 9.445], [0.996, 9.025, 6.558], [4.988, 4.285, 15.914], [5.669, 6.847, 7.565], [3.729, 0.395, 7.613], [1.188, 6.043, 6.238], [9.689, 3.949, 6.007], [10.219, 9.754, 12.406], [2.362, 8.584, 12.873], [7.148, 10.067, 12.744], [8.702, 1.434, 9.392], [0.69, 7.942, 10.488], [2.234, 4.846, 10.794], [6.398, 7.084, 8.99], [7.066, 9.553, 17.516], [8.657, 1.195, 12.748], [0.031, 4.653, 18.805], [0.735, 4.826, 9.992], [8.816, 0.249, 10.411], [5.597, 2.758, 13.824], [2.49, 3.729, 11.92], [3.985, 4.706, 6.36], [5.378, 3.162, 11.235], [4.71, 2.861, 15.201], [5.349, 4.508, 5.434], [6.988, 3.467, 7.268], [8.653, 2.837, 10.189], [0.098, 2.951, 11.973], [10.188, 5.199, 8.673], [9.614, 4.097, 7.634], [2.06, 10.038, 10.557], [8.946, 6.193, 8.957], [3.477, 3.138, 6.598], [2.498, 6.254, 11.627], [4.702, 2.614, 8.68], [6.653, 6.536, 12.421], [9.049, 7.119, 14.267], [4.99, 3.802, 9.778], [4.295, 1.884, 7.295], [6.063, 3.71, 12.604], [2.595, 9.152, 6.25], [4.532, 5.652, 7.61], [8.241, 4.316, 5.302], [0.747, 9.041, 8.168], [3.57, 4.635, 9.839], [10.145, 8.244, 11.729], [7.602, 6.078, 11.192], [10.143, 7.225, 13.0], [8.18, 1.117, 6.263], [0.695, 7.567, 5.891], [9.844, 1.242, 8.273], [0.072, 10.287, 6.07], [0.232, 5.026, 5.421], [4.322, 10.141, 11.844], [2.716, 5.594, 5.835], [6.854, 4.629, 6.116], [5.634, 1.477, 6.483], [7.288, 1.22, 8.674], [7.694, 3.717, 12.643], [9.772, 1.103, 6.621], [8.675, 10.112, 11.871], [5.046, 8.304, 7.063], [3.22, 8.6, 8.792], [8.582, 8.496, 11.309], [7.383, 5.952, 9.616], [6.85, 6.189, 6.626], [1.689, 8.862, 9.505], [0.929, 5.877, 7.849], [10.278, 2.436, 5.823], [2.701, 9.976, 12.066], [7.044, 1.832, 7.178], [0.324, 2.996, 14.62], [3.044, 3.003, 21.686], [0.316, 8.123, 18.213], [1.795, 6.495, 23.272], [5.898, 4.749, 23.696], [9.914, 4.272, 17.385], [8.169, 10.019, 19.489], [0.648, 4.746, 23.698], [1.795, 2.997, 23.272], [4.227, 1.283, 20.018], [8.293, 2.996, 21.686], [3.759, 6.632, 17.745], [1.031, 5.974, 18.887], [9.707, 8.245, 22.168], [7.045, 2.998, 23.272], [3.633, 7.063, 14.777], [2.815, 2.859, 19.663], [0.65, 8.246, 23.692], [4.457, 8.249, 22.168], [5.572, 9.999, 21.882], [1.399, 7.602, 16.613], [5.18, 4.594, 17.877], [3.902, 4.758, 19.917], [0.65, 1.248, 23.695], [8.292, 6.5, 21.685], [1.454, 9.939, 18.07], [9.509, 10.005, 17.639], [5.57, 8.163, 18.157], [3.091, 4.751, 23.644], [8.135, 6.66, 19.491], [0.321, 6.494, 21.882], [1.784, 1.1, 19.838], [9.547, 8.292, 20.047], [6.974, 8.332, 19.715], [2.942, 9.907, 19.515], [5.713, 7.568, 16.337], [0.323, 2.998, 21.882], [3.041, 9.997, 21.684], [4.232, 8.131, 19.99], [9.708, 4.745, 22.169], [3.905, 2.933, 18.07], [6.792, 0.829, 19.493], [0.408, 1.116, 18.379], [9.585, 0.976, 19.94], [8.342, 1.251, 23.644], [1.794, 9.996, 23.269], [1.613, 2.554, 13.195], [4.398, 9.939, 18.103], [9.129, 7.079, 17.874], [9.708, 1.248, 22.168], [5.899, 1.247, 23.697], [7.043, 6.498, 23.271], [5.427, 1.436, 18.234], [3.092, 8.248, 23.642], [2.867, 6.574, 19.607], [3.092, 1.249, 23.637], [1.732, 8.23, 19.746], [8.339, 4.749, 23.64], [4.457, 4.749, 22.169], [9.406, 4.971, 19.952], [8.343, 8.248, 23.644], [8.292, 9.999, 21.687], [0.342, 4.61, 15.644], [5.571, 2.998, 21.884], [3.042, 6.498, 21.685], [5.9, 8.25, 23.695], [7.975, 0.537, 15.31], [0.319, 9.996, 21.882], [6.432, 3.184, 18.154], [4.46, 1.248, 22.166], [7.046, 9.998, 23.273], [5.571, 6.5, 21.881], [9.046, 8.445, 15.237], [3.142, 2.584, 14.756], [4.936, 7.965, 15.149], [5.631, 7.717, 11.994], [1.556, 5.836, 14.319], [7.701, 0.649, 13.864], [8.939, 2.756, 11.939], [1.526, 1.854, 16.894], [0.914, 3.343, 19.199], [8.298, 9.657, 16.271], [6.346, 6.107, 18.652], [7.544, 7.034, 13.653], [2.728, 0.97, 15.875], [2.661, 6.47, 16.213], [5.686, 5.277, 12.817], [5.149, 9.256, 14.404], [2.132, 0.689, 12.928], [2.429, 6.88, 13.273], [5.528, 9.286, 12.756], [9.382, 5.779, 15.028], [2.143, 4.866, 16.588], [4.966, 1.555, 16.154]]}, "structure_after_r2SCAN": {"cell_angstrom": [10.5, 10.5, 29.0], "elements": "Si O Si O Si O Si Si O O O Si O Si O O O Si O O O O Si O Si O O O O Si O O O O O O Si Si Si Si Si O O O O O Si O O O O O O O O O Si O O O Si Si O O O Si O Si O O Si Si O O Hf Hf O O Hf O Hf O O O O Hf Hf O Hf O Hf O O Hf O O O O O Hf O Hf O O O O Hf O O O O Hf O O Hf O O Hf Hf O O Hf O Hf Hf O Hf O O O Hf O O O Hf O O O O O O Hf Hf O O O Be O O Be Ge O O Ge O O Ge Ge O O O Ge Ge O O O", "tags": "0101000011111101111111011001100100101110100001111000001000010100110100101212211221211221122211122111212111112212111122111222121212212212221212221111111111111111111111", "positions_angstrom": [[3.743, 9.258, 7.399], [6.376, 4.647, 9.394], [0.996, 9.025, 6.558], [5.23, 3.666, 15.855], [5.669, 6.847, 7.565], [3.729, 0.395, 7.613], [1.188, 6.043, 6.238], [9.689, 3.949, 6.007], [10.189, 9.574, 12.379], [2.452, 8.268, 12.986], [7.162, 9.791, 12.75], [8.698, 1.392, 9.378], [0.723, 7.847, 10.446], [2.239, 4.742, 10.716], [6.398, 7.084, 8.99], [7.052, 9.21, 17.394], [8.583, 1.002, 12.746], [0.342, 3.801, 18.57], [0.717, 4.751, 9.975], [8.776, 0.202, 10.406], [5.839, 2.372, 13.643], [2.408, 3.554, 11.791], [3.985, 4.706, 6.36], [5.507, 3.045, 11.161], [4.838, 2.448, 14.915], [5.349, 4.508, 5.434], [6.988, 3.467, 7.268], [8.612, 2.798, 10.175], [0.184, 2.138, 11.581], [10.188, 5.199, 8.673], [9.614, 4.097, 7.634], [2.097, 9.899, 10.758], [8.946, 6.193, 8.957], [3.477, 3.138, 6.598], [2.559, 6.113, 11.561], [4.702, 2.614, 8.68], [6.666, 6.298, 12.398], [9.061, 6.845, 14.156], [5.044, 3.768, 9.758], [4.295, 1.884, 7.295], [6.263, 3.481, 12.525], [2.595, 9.152, 6.25], [4.532, 5.652, 7.61], [8.241, 4.316, 5.302], [0.747, 9.041, 8.168], [3.616, 4.569, 9.836], [10.124, 8.083, 11.653], [7.626, 5.927, 11.167], [10.093, 7.006, 12.861], [8.18, 1.117, 6.263], [0.695, 7.567, 5.891], [9.844, 1.242, 8.273], [0.072, 10.287, 6.07], [0.232, 5.026, 5.421], [4.375, 9.917, 11.98], [2.716, 5.594, 5.835], [6.854, 4.629, 6.116], [5.634, 1.477, 6.483], [7.288, 1.22, 8.674], [7.894, 3.571, 12.62], [9.772, 1.103, 6.621], [8.652, 9.939, 11.812], [5.046, 8.304, 7.063], [3.22, 8.6, 8.792], [8.596, 8.373, 11.149], [7.386, 5.936, 9.585], [6.85, 6.189, 6.626], [1.699, 8.831, 9.523], [0.929, 5.877, 7.849], [10.278, 2.436, 5.823], [2.79, 9.649, 12.227], [7.044, 1.832, 7.178], [0.364, 2.852, 14.244], [3.356, 2.139, 21.528], [0.562, 7.3, 18.137], [2.107, 5.631, 23.115], [6.21, 3.885, 23.538], [10.166, 3.569, 17.149], [8.408, 9.284, 19.417], [0.96, 3.882, 23.541], [2.107, 2.133, 23.114], [4.49, 0.406, 19.854], [8.605, 2.132, 21.529], [4.059, 5.854, 17.603], [1.412, 5.042, 18.739], [10.019, 7.381, 22.01], [7.357, 2.133, 23.115], [3.782, 6.474, 14.661], [3.131, 2.001, 19.495], [0.962, 7.382, 23.535], [4.769, 7.385, 22.01], [5.884, 9.135, 21.725], [1.595, 6.76, 16.508], [5.569, 3.64, 17.824], [4.256, 3.881, 19.717], [0.962, 0.383, 23.538], [8.604, 5.636, 21.528], [1.574, 9.111, 17.991], [9.587, 9.419, 17.524], [5.795, 7.368, 18.009], [3.403, 3.886, 23.487], [8.446, 5.807, 19.324], [0.633, 5.63, 21.725], [2.057, 0.294, 19.616], [9.819, 7.469, 19.887], [7.31, 7.531, 19.379], [3.145, 9.066, 19.381], [5.959, 6.981, 16.167], [0.635, 2.133, 21.724], [3.353, 9.132, 21.527], [4.531, 7.284, 19.836], [10.02, 3.881, 22.012], [4.211, 1.99, 17.885], [7.016, 0.085, 19.578], [0.639, 0.36, 18.189], [9.906, 0.168, 19.78], [8.654, 0.387, 23.486], [2.106, 9.132, 23.112], [1.587, 2.244, 12.911], [4.548, 9.083, 17.94], [9.438, 6.228, 17.716], [10.02, 0.384, 22.011], [6.211, 0.383, 23.54], [7.355, 5.634, 23.114], [5.766, 0.408, 18.14], [3.404, 7.383, 23.485], [3.183, 5.711, 19.484], [3.404, 0.385, 23.48], [2.027, 7.342, 19.599], [8.651, 3.884, 23.483], [4.769, 3.884, 22.011], [9.747, 4.096, 19.749], [8.655, 7.384, 23.487], [8.604, 9.135, 21.529], [0.386, 4.387, 15.449], [5.883, 2.134, 21.726], [3.354, 5.634, 21.528], [6.212, 7.386, 23.537], [7.921, 0.192, 15.296], [0.631, 9.132, 21.725], [6.743, 2.141, 17.788], [4.772, 0.383, 22.009], [7.358, 9.134, 23.116], [5.883, 5.635, 21.723], [9.152, 8.125, 15.169], [3.26, 2.425, 14.389], [5.106, 7.383, 15.046], [5.585, 7.426, 11.958], [1.471, 5.481, 14.048], [7.69, 0.395, 13.851], [9.007, 2.479, 11.864], [1.673, 0.683, 16.265], [1.216, 2.422, 18.793], [8.36, 9.294, 16.189], [6.664, 5.216, 18.5], [7.536, 6.894, 13.594], [2.92, 0.804, 15.167], [2.986, 5.752, 16.153], [5.803, 4.994, 12.864], [5.144, 8.767, 14.417], [2.333, 0.272, 13.414], [2.5, 6.54, 13.254], [5.588, 8.958, 12.791], [9.33, 5.464, 14.874], [2.327, 4.174, 16.202], [4.671, 0.877, 15.574]]}, "run_times": ["melt and quench of 2 cells with the learned potential PET-MAD, 64 runs (166 atoms): 2,776 to 7,722 s each on 4 vCPUs (AMD EPYC, Intel Xeon).", "r²SCAN relaxation, 128 runs (166 atoms): 108 to 814 s each on 16 vCPUs (AMD EPYC, Intel Xeon).", "HSE06 single point, 4 runs (166 atoms): 473 to 689 s each on 16 vCPUs (AMD EPYC)."]}